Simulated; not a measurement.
{"formula": "HfS3", "space_group": "P2_1/m", "property": "a calculation that gave no result", "of": {"calculation": "a search for hops in a learned potential", "settings": {"ion": "S", "by": "interstitial", "charge": 0}}, "method": {"name": "a search for hops in a learned potential, for the crystal as relaxed in r²SCAN+rVV10", "program": "UPET 0.3.1, and the DFT code"}, "notes": ["The remaining notes are on the crystal's structure and ground state.", "The gap in r²SCAN+rVV10 is typically 20 to 30% too narrow, by our tests."], "caution": "Some of these results are doubtful; see the notes after them.", "structure": {"cell": {"a": 5.104, "b": 3.596, "c": 8.987, "beta": 97.43}, "sites": [["Hf", "2e", 0.215, 0.25, 0.3453], ["S", "2e", 0.0301, 0.25, 0.8276], ["S", "2e", 0.6232, 0.25, 0.8301], ["S", "2e", 0.7377, 0.25, 0.4467]], "relaxed_in": "r²SCAN+rVV10", "starting_structure": "a calculated one from the Materials Project"}, "ground_state": {"method": "r²SCAN+rVV10", "program": "dft", "energy_above_hull_meV_per_atom": 0, "magnetic_order": "none"}, "notes_on_the_results": {"notes": ["No barrier is given for interstitial S in a neutral cell, since the search in the learned potential failed to reach the saddle of a hop that may decide the barrier, and a second search, in PET-OMat, gave no sound path either. So DFT had no sound path to calculate. The search ran in the learned potential PET-MAD, in a supercell of 48 atoms that repeats every 9.7 Å, with the crystal's lattice held. The interstitial and its saddles were then relaxed again in a cell of 288 atoms (18.7 Å), whose energies are given. The potential has no notion of charge. The interstitial can rest in several forms. Form A is at (0.17, 0.59, 0.07), with 1 Hf at 2.62 Å and 2 S at 2.06 Å. Form B, which is as low, is a pair of S atoms 2.04 Å apart that share one S2 site. Energies are counted from the interstitial's lowest form. The interstitial's lowest hops are one from form A to form B, of 1.22 Å, with its saddle at 0.22 eV; one from form A to form A, of 1.16 Å along b, at 0.32 eV; one from form B to form B, in which 3 atoms move together, by 1.43, 1.02 and 1.02 Å, at 0.57 eV; one from form B to form B, in which 2 atoms move together, by 1.08 and 1.08 Å, at 1.03 eV; one from form A to form B, in which 3 atoms move together, by 3.08, 1.41 and 1.02 Å, at 1.41 eV. Of 40 candidate hops, 7 were followed to a saddle, and 2 of those proved to be several hops in a row. As the potential relaxes them, without DFT, the hops that it followed to a saddle cross the crystal along b at 0.57 eV, which is at best an upper limit. That figure doesn't count as a value. Halfway along, and roughly relaxed by the potential in the smaller cell, one hop whose saddle wasn't reached lies at 0.29 eV. The search broke down there, so that is no result. Its band had its highest image at 11.41 eV when given up, which is no result either. The search was then repeated with PET-OMat as the potential. As the potential relaxes them, without DFT, the hops that it followed to a saddle cross the crystal along b at 0.67 eV, which is at best an upper limit. That figure doesn't count as a value. Halfway along, and roughly relaxed by the potential in the smaller cell, one hop whose saddle wasn't reached lies at 0.59 eV. The search broke down there, so that is no result. Its band had its highest image at 9.18 eV when given up, which is no result either. Every barrier, place, length and energy here, but the perfect crystal's, comes from structures that the learned potential relaxed and DFT didn't. Fixed settings of the search for hops, unless a run says otherwise: BFGS relaxes the defect's forms to 0.015 eV/Å or for 150 steps, whichever comes first. A band starts with 5 to 9 images between its ends, and has springs of 1 eV/Å² and the improved tangent. FIRE moves it to 0.3 eV/Å or for 25 steps, and then, with its top image climbing and looser limits for the others, to 0.04 eV/Å or for 80 steps. A band that passes a resting place is split there. A top image that hasn't settled is then moved on its own, by BFGS. A hop is given up if its ends relax to other places, if over 0.12 eV/Å is left on its top image, or if an atom jumps over 2.2 Å between images. In a larger cell BFGS relaxes each form and saddle to 0.01 eV/Å or for 110 steps, with a saddle kept from moving along its band. Any band still running 120 minutes into the search is stopped, and so is any relaxation at 180 minutes. Within one search, any second potential only recalculates the energies, with no atom moved, and its figures aren't given here.", "In hindsight, the atoms don't move in step in the hop whose moves are 3.08, 1.41 and 1.02 Å, though they're said to move together. At the top of its path, at least one of them has under a third of the fastest one's pace, for the length of its move."]}, "run_times": {"this_calculation": ["The learned potential PET-MAD, relaxations and nudged elastic bands for an interstitial's hops (49 atoms, at least 7 paths, minima and saddles relaxed again with 289 atoms): 54 min on 16 vCPUs (AMD EPYC).", "The learned potential PET-OMat, relaxations and nudged elastic bands for an interstitial's hops (49 atoms, at least 14 paths, minima and saddles relaxed again with 289 atoms): 42 min on 16 vCPUs (AMD EPYC).", "Together these used 25 vCPU-hours."]}}